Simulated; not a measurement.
{"formula": "Sc3Te", "space_group": "P2_1/m", "property": "electric field gradients and quadrupole couplings", "method": {"name": "r²SCAN", "program": "dft", "known_error": "In our tests on 74 crystals, none a known magnet or with a U, 83 quadrupole couplings lay typically 10% from the measured ones, but small ones can be far off, and in four salts with nearly degenerate d orbitals Fe's Mössbauer splittings were mostly 1.6 to 3 times too large."}, "notes": ["The gradients are for atoms at rest. Vzz is the tensor's principal value of largest size. A coupling is the size of eQVzz/h, for the isotope's tabulated quadrupole moment Q (Stone, IAEA, INDC(NDS)-0833, 2021). A site's number counts its element's sites in the structure's order.", "Spin–orbit coupling is left out, which can move the gradients at and beside Te. In our tests it moved some heavy elements' by next to nothing, and Bi's in Bi₂Se₃ by over half.", "The gradients are those of the magnetic state, whose order, uneven filling of the orbitals or slight distortion can give a site a gradient or an asymmetry that the structure's symmetry forbids. Where it makes a site's atoms differ, the largest is given. An NQR line leaves out the hyperfine field of that order, which would split it."], "caution": "Some of these results are doubtful; see the notes after them.", "values": {"sites": {"Sc1": {"Vzz_1e21_V_per_m2": -1.93, "asymmetry": 0.71, "Vzz_axis": "at 87° to its shortest bond (to Te)", "isotope": "45Sc", "quadrupole_coupling_size_MHz": 10.3, "highest_NQR_line_MHz": 2.08}, "Sc2": {"Vzz_1e21_V_per_m2": 4.94, "asymmetry": 0.13, "Vzz_axis": "towards a neighbouring Te", "isotope": "45Sc", "quadrupole_coupling_size_MHz": 26.3, "highest_NQR_line_MHz": 5.62}, "Sc3": {"Vzz_1e21_V_per_m2": 3.31, "asymmetry": 0.61, "Vzz_axis": "towards a neighbouring Te", "isotope": "45Sc", "quadrupole_coupling_size_MHz": 17.6, "highest_NQR_line_MHz": 3.63}, "Te": {"Vzz_1e21_V_per_m2": -13.5, "asymmetry": 0.48}}}, "structure": {"cell": {"a": 6.69, "b": 3.82, "c": 7.686, "beta": 97.14}, "sites": [["Sc", "2e", 0.0936, 0.25, 0.3696], ["Sc", "2e", 0.1653, 0.25, 0.9129], ["Sc", "2e", 0.6233, 0.25, 0.3848], ["Te", "2e", 0.6651, 0.25, 0.8081]], "relaxed_in": "r²SCAN", "starting_structure": "a calculated one from the Alexandria database"}, "ground_state": {"method": "r²SCAN", "program": "dft", "energy_above_hull_meV_per_atom": 99, "magnetic_order": "antiferromagnetic"}, "notes_on_the_results": {"notes": ["At Te, a coarser mesh of k-points may change the gradient by up to a quarter, or by 0.04 × 10²¹ V/m² where it is small.", "The remaining notes are on the crystal's structure and ground state.", "Another structure of this formula, one from Alexandria in space group Cmcm, lies 79 meV per atom below the crystal.", "DFT often gives a metal weak moments that the real one lacks, so this one's may not be real."]}, "run_times": {"this_property": ["r²SCAN single point with electric field gradients, 2 runs (16 atoms, spin-polarised): 61 s (240 k-points) and 1.7 min (504 k-points) on 16 vCPUs (AMD EPYC)."]}}